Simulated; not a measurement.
{"formula": "Ca3Al2As4", "space_group": "C2/c", "property": "spin–orbit splittings at the band edges", "method": {"name": "r²SCAN with spin–orbit coupling", "program": "dft", "known_error": "In our tests on 11 semiconductors with no atom heavier than tellurium, r²SCAN's split-off energies were typically 5% under the measured ones (in Carrier and Wei, arXiv:cond-mat/0403409), while its gaps are usually too narrow, and its spin splittings have had only one test against measurement (Sakano et al., arXiv:1205.3005)."}, "notes": ["The bands, and so the gap, were made self-consistent with spin–orbit coupling, with no atom moved.", "The crystal has an inversion, which with time reversal keeps every level twofold, so no band's spins are split.", "The remaining notes are on the crystal's structure and ground state.", "The gap in r²SCAN is typically 20 to 30% too narrow, by our tests."], "caution": "Some of these results are doubtful; see the notes after them.", "values": {"r²SCAN_gap_without_the_coupling_eV": 1.44, "r²SCAN_gap_with_the_coupling_eV": 1.42, "valence_top_at": "Γ", "conduction_bottom_at": "Γ", "valence_spin_splitting_meV": 0, "valence_spin_splitting_coefficient_α_eV_Å": 0, "conduction_spin_splitting_meV": 0, "conduction_spin_splitting_coefficient_α_eV_Å": 0}, "structure": {"cell": {"a": 12.982, "b": 10.108, "c": 6.636, "beta": 90.79}, "sites": [["Ca", "4e", 0, 0.0988, 0.25], ["Ca", "8f", 0.1214, 0.372, 0.9758], ["Al", "8f", 0.2038, 0.1241, 0.5891], ["As", "8f", 0.1115, 0.3294, 0.4763], ["As", "8f", 0.1544, 0.088, 0.9381]], "relaxed_in": "r²SCAN", "starting_structure": "a calculated one from the Materials Project"}, "ground_state": {"method": "r²SCAN", "program": "dft", "energy_above_hull_meV_per_atom": 0, "magnetic_order": "none"}, "notes_on_the_results": {"notes": ["Without the coupling, the valence edge at Γ has three levels within 528 meV. With it, the second pair of levels there lies 445 meV lower than the first, and the third 659 meV lower. The closest fit to one threefold level has a split-off energy of 277 meV. That doesn't count as a value, since levels so far apart may be unrelated, and fit by chance.", "Without the coupling, the conduction edge at Γ has three levels within 236 meV. With it, the second pair of levels there lies 122 meV higher than the first, and the third 236 meV higher. The closest fit to one threefold level has a split-off energy of 2.4 meV. That doesn't count as a value, since unrelated levels can fit so small an energy by chance."]}, "run_times": {"this_property": ["r²SCAN+SOC single point with band energies (18 atoms, 24 k-points, with a search for the band edges over many further k-points): 20 s on 16 vCPUs (AMD EPYC)."]}}